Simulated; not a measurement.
{"formula": "Ca2MgPt2Al3", "space_group": "Cm", "property": "relaxed structure and formation energy", "method": {"name": "r²SCAN", "program": "dft", "known_error": "On alloys and other crystals with few anions or none in our tests, it missed measured formation enthalpies by 0.05 eV per atom and volumes by 1.5% on average. Its competing phases and elements may have used any of our builds. Put on one zero, their energies agreed within 0.13 meV per atom in nine of ten, but about one magnetic run in fifty ended in another state."}, "notes": ["A learned potential took the relaxation's first steps, and DFT finished it. No distortion of lower symmetry was looked for, except any that an order of spins or orbitals brings, so the crystal may be unstable against one.", "The values with spin–orbit coupling rest on a further run, with no atom moved. All the others leave it out.", "The hull is built from a list of measured and predicted phases of these elements, in the same method. Most of those were relaxed by a learned potential and then loosely by DFT, which in a few left the potential's cell as it was.", "In our tests the cohesive energies of 22 transition metals missed by 0.4 eV per atom on average, and a compound carries its elements' errors in proportion.", "The states at the Fermi level are averaged over about 0.1 eV.", "A label such as Ca1 counts that element's sites, in the structure's order.", "The formation energy is relative to fcc Ca, hcp Mg, fcc Pt and fcc Al.", "Our list of phases has no other structure of this formula, so none was compared."], "values": {"formation_energy_eV_per_atom": -0.863, "energy_above_hull_meV_per_atom": 7, "cohesive_energy_eV_per_atom": 4.36, "band_gap_eV": 0.0, "states_at_fermi_level_per_eV_per_atom": 0.43, "unenhanced_sommerfeld_coefficient_mJ_per_K2_per_mol_of_atoms": 1.01, "density_g_per_cm3": 5.81, "volume_Å3_per_atom": 20.57, "magnetic_order": "none", "formation_energy_with_spin_orbit_eV_per_atom": -0.854, "band_gap_with_spin_orbit_eV": 0.0, "states_at_fermi_level_with_spin_orbit_per_eV_per_atom": 0.43, "dimensions_of_bonding": 3, "is_polar": true, "nearest_neighbours_Å": {"Pt–Al": 2.53, "Mg–Pt": 2.67, "Ca–Pt": 2.85}, "neighbours": {"Ca1": "3 Pt (1 at 2.85 and 2 at 3.20 Å), 8 Al at 3.19 to 3.54 Å, 2 Mg at 3.33 Å and 1 Ca at 3.78 Å", "Ca2": "3 Pt (1 at 2.95 and 2 at 3.12 Å), 7 Al (1 at 3.19, 4 at 3.32 and 2 at 3.49 Å), 3 Mg (1 at 3.33 and 2 at 3.42 Å) and 1 Ca at 3.78 Å", "Mg": "3 Pt (1 at 2.67 and 2 at 2.71 Å), 3 Al (1 at 2.89 and 2 at 2.93 Å) and 5 Ca (3 at 3.33 and 2 at 3.42 Å)", "Pt1": "5 Al (1 at 2.53, 2 at 2.57 and 2 at 2.63 Å), 1 Mg at 2.67 Å and 3 Ca (1 at 2.85 and 2 at 3.20 Å)", "Pt2": "4 Al (1 at 2.53, 2 at 2.58 and 1 at 2.62 Å), 2 Mg at 2.71 Å and 3 Ca (1 at 2.95 and 2 at 3.12 Å)", "Al1": "3 Pt (1 at 2.53 and 2 at 2.58 Å), 1 Mg at 2.89 Å, 2 Al at 2.89 Å and 5 Ca (1 at 3.19, 2 at 3.25 and 2 at 3.49 Å)", "Al2": "3 Pt (1 at 2.53 and 2 at 2.57 Å), 3 Al (1 at 2.81 and 2 at 2.89 Å) and 5 Ca (1 at 3.19, 2 at 3.32 and 2 at 3.39 Å)", "Al3": "3 Pt (1 at 2.62 and 2 at 2.63 Å), 1 Al at 2.81 Å, 2 Mg at 2.93 Å and 5 Ca (1 at 3.25, 2 at 3.32 and 2 at 3.54 Å) [1 more Mg at 3.49 Å]"}, "lowest_mixture_of_other_formulas": [{"formula": "CaPtAl2", "space_group": "Cmcm", "share_of_atoms": 0.75, "formation_energy_eV_per_atom": -0.933, "structure_is_by_analogy": true}, {"formula": "CaMg2Pt", "space_group": "Pnma", "share_of_atoms": 0.25, "formation_energy_eV_per_atom": -0.683, "structure_is_by_analogy": true}], "energy_above_that_mixture_meV_per_atom": 7}, "structure": {"cell": {"a": 10.479, "b": 4.248, "c": 7.394, "beta": 89.81}, "sites": [["Ca", "2a", 0, 0, 0], ["Ca", "2a", 0.117, 0, 0.5163], ["Mg", "2a", 0.4027, 0, 0.3184], ["Pt", "2a", 0.2722, 0, 0.0086], ["Pt", "2a", 0.8353, 0, 0.5256], ["Al", "2a", 0.389, 0, 0.7083], ["Al", "2a", 0.7215, 0, 0.8278], ["Al", "2a", 0.7265, 0, 0.2072]], "relaxed_in": "r²SCAN", "before_relaxation": {"source": "a calculated one from the Open Quantum Materials Database", "space_group": "Cm", "cell": {"a": 10.453, "b": 4.251, "c": 7.429, "beta": 90.08}, "sites": [["Ca", "2a", 0, 0, 0], ["Ca", "2a", 0.1217, 0, 0.5171], ["Mg", "2a", 0.4092, 0, 0.3166], ["Pt", "2a", 0.2745, 0, 0.0067], ["Pt", "2a", 0.8382, 0, 0.5258], ["Al", "2a", 0.3978, 0, 0.7082], ["Al", "2a", 0.7178, 0, 0.8255], ["Al", "2a", 0.7257, 0, 0.2076]]}}, "notes_on_the_results": {"notes": ["No moments survive from a start with parallel spins."]}, "run_times": {"relaxation_and_ground_state": ["The learned potential PET-MAD, first guess at the structure, which DFT may not use (8 atoms): 13 s on 4 vCPUs (AMD EPYC).", "r²SCAN single point, 2 runs (8 atoms): 14 s (225 k-points, light settings) and 16 s (60 k-points, spin-polarised) on 4 vCPUs (AMD EPYC).", "r²SCAN single point, 2 runs (8 atoms): 7 s (225 k-points, spin-polarised, light settings) and 10 s (540 k-points) on 16 vCPUs (AMD EPYC).", "r²SCAN relaxation, 2 runs (8 atoms): 11 s (240 k-points, 5 steps) and 16 s (540 k-points, 4 steps) on 16 vCPUs (AMD EPYC).", "r²SCAN single point with band energies (8 atoms, 288 k-points, bands at 377 k-points): 16 s on 16 vCPUs (AMD EPYC).", "r²SCAN single point with density of states (8 atoms, 108 k-points, 864-point k-mesh for the density of states): 9 s on 16 vCPUs (AMD EPYC).", "r²SCAN+SOC single point with density of states (8 atoms, 108 k-points, 864-point k-mesh for the density of states): 29 s on 16 vCPUs (AMD EPYC).", "Together these used 29 vCPU-minutes."]}}